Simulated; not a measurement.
{"formula": "MgHfCuIn", "space_group": "P4mm", "property": "relaxed structure and formation energy", "method": {"name": "r²SCAN", "program": "dft", "known_error": "On alloys and other crystals with few anions or none in our tests, it missed measured formation enthalpies by 0.05 eV per atom and volumes by 1.5% on average. Its competing phases and elements may have used any of our builds. Put on one zero, their energies agreed within 0.13 meV per atom in nine of ten, but about one magnetic run in fifty ended in another state."}, "notes": ["A learned potential took the relaxation's first steps, and DFT finished it. No distortion of lower symmetry was looked for, except any that an order of spins or orbitals brings, so the crystal may be unstable against one.", "The values with spin–orbit coupling rest on a further run, with no atom moved and the spins started along c. All the others leave it out.", "The hull is built from a list of measured and predicted phases of these elements, in the same method. Most of those were relaxed by a learned potential and then loosely by DFT, which in a few left the potential's cell as it was.", "In our tests the cohesive energies of 22 transition metals missed by 0.4 eV per atom on average, and a compound carries its elements' errors in proportion.", "The states at the Fermi level are averaged over about 0.1 eV.", "Our list of phases has no other structure of this formula, so none was compared."], "caution": "Some of these results are doubtful; see the notes after them.", "structure": {"cell": {"a": 3.123, "c": 7.719}, "sites": [["Mg", "1a", 0, 0, 0], ["Hf", "1a", 0, 0, 0.4219], ["Cu", "1b", 0.5, 0.5, 0.2071], ["In", "1b", 0.5, 0.5, 0.7105]], "relaxed_in": "r²SCAN", "before_relaxation": {"source": "a calculated one from the Alexandria database", "space_group": "P4mm", "cell": {"a": 3.16, "c": 7.72}, "sites": [["Mg", "1a", 0, 0, 0], ["Hf", "1a", 0, 0, 0.4238], ["Cu", "1b", 0.5, 0.5, 0.2068], ["In", "1b", 0.5, 0.5, 0.7084]]}}, "values": {"formation_energy_eV_per_atom": -0.151, "energy_above_hull_meV_per_atom": 74, "cohesive_energy_eV_per_atom": 3.74, "band_gap_eV": 0.0, "states_at_fermi_level_per_eV_per_atom": 0.58, "unenhanced_sommerfeld_coefficient_mJ_per_K2_per_mol_of_atoms": 1.36, "density_g_per_cm3": 8.41, "volume_Å3_per_atom": 18.82, "magnetic_order": "ferromagnetic", "kind_of_order_is_decided_in_this_method": false, "net_moment_μB_per_formula_unit": 0.28, "formation_energy_with_spin_orbit_eV_per_atom": -0.152, "band_gap_with_spin_orbit_eV": 0.0, "states_at_fermi_level_with_spin_orbit_per_eV_per_atom": 0.58, "dimensions_of_bonding": 3, "is_polar": true, "nearest_neighbours_Å": {"Mg–Cu": 2.73, "Hf–Cu": 2.76, "In–In": 3.12}, "neighbours": {"Mg": "4 Cu at 2.73 Å, 4 Mg at 3.12 Å and 4 In at 3.14 Å", "Hf": "4 Cu at 2.76 Å, 4 Hf at 3.12 Å and 4 In at 3.14 Å", "Cu": "4 Mg at 2.73 Å, 4 Hf at 2.76 Å and 4 Cu at 3.12 Å [distorted cuboctahedron]", "In": "4 In at 3.12 Å, 4 Hf at 3.14 Å and 4 Mg at 3.14 Å [cuboctahedron]"}, "shortest_distances_of_other_pairs_Å": {"Mg–Hf": 3.26, "Cu–In": 3.83}, "lowest_mixture_of_other_formulas": [{"formula": "Hf2Cu2In", "space_group": "P4_2/mnm", "share_of_atoms": 0.625, "formation_energy_eV_per_atom": -0.283, "structure_is_from": "the Materials Project"}, {"formula": "Mg2In", "space_group": "P-62m", "share_of_atoms": 0.375, "formation_energy_eV_per_atom": -0.13, "structure_is_from": "the Materials Project"}], "energy_above_that_mixture_meV_per_atom": 74}, "notes_on_the_results": {"notes": ["The formation energy is relative to hcp Mg, hcp Hf, fcc Cu and tetragonal In.", "The magnetic order is undecided, since the lowest states are too close to rank with confidence. DFT often gives a metal weak moments that the real one lacks, so this one's may not be real."]}, "run_times": {"relaxation_and_ground_state": ["The learned potential PET-MAD, first guess at the structure, which DFT may not use (4 atoms): 12 s on 4 vCPUs (AMD EPYC).", "r²SCAN single point, 11 runs: from 7 s (4 atoms, 384 k-points, light settings) to 78 s (8 atoms, 256 k-points, spin-polarised, light settings) on 4 vCPUs, summing to 3.6 min.", "r²SCAN relaxation (4 atoms, 486 k-points, 5 steps): 33 s on 4 vCPUs (Intel Xeon).", "r²SCAN relaxation, 2 runs (4 atoms, 2,700 k-points, 5 steps): 31 s and 41 s (spin-polarised) on 16 vCPUs.", "r²SCAN single point with band energies (4 atoms, 2,700 k-points, bands at 270 k-points, spin-polarised): 25 s on 16 vCPUs (AMD EPYC).", "r²SCAN single point with density of states (4 atoms, 2,000 k-points, spin-polarised): 22 s on 16 vCPUs (AMD EPYC).", "r²SCAN+SOC single point with density of states (4 atoms, 2,000 k-points): 38 s on 16 vCPUs (AMD EPYC).", "Together these used 59 vCPU-minutes."]}}